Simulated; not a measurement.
{"formula": "AgICl2", "space_group": "C2/m", "property": "band gap", "method": {"name": "HSE06, without phonons or spin–orbit coupling, but for the values that name the coupling", "program": "dft", "known_error": "In our tests on 80 compounds of Cu or Ag, HSE06 missed the measured gap by 0.35 eV on average, and was usually too narrow."}, "notes": ["The change that spin–orbit coupling makes to the gap is from HSE06 made self-consistent with it.", "Coordinates of k are in the reciprocal axes of the conventional cell."], "structure": {"cell": {"a": 7.103, "b": 4.081, "c": 7.485, "beta": 92.1}, "sites": [["Ag", "2a", 0, 0, 0], ["I", "2d", 0, 0.5, 0.5], ["Cl", "4i", 0.3402, 0, 0.1839]], "relaxed_in": "r²SCAN+rVV10", "starting_structure": "a calculated one from the Alexandria database"}, "values": {"band_gap_eV": 1.69, "gap_type": "direct", "valence_top_at": "zone-boundary point k = (0, 0, 0.5)", "conduction_bottom_at": "zone-boundary point k = (0, 0, 0.5)", "least_direct_gap_eV": 1.69, "band_gap_with_spin_orbit_eV": 1.67, "gap_type_with_spin_orbit": "indirect, but nearly direct", "least_direct_gap_with_spin_orbit_eV": 1.68}, "ground_state": {"method": "r²SCAN+rVV10", "program": "dft", "energy_above_hull_meV_per_atom": 31, "band_gap_eV": 0.9, "band_gap_with_spin_orbit_eV": 0.9, "magnetic_order": "none"}, "notes_on_the_results": {"notes": ["The conduction bands are as low at a point near k = (0.14, 0, 0.44), to within 0.01 eV."]}, "run_times": {"this_property": ["HSE06 single point with band energies, 2 runs (4 atoms): 7 s (32 k-points, bands at 2 k-points) and 9 s (144 k-points, bands at 6 k-points) on 16 vCPUs.", "HSE06+SOC single point with band energies (4 atoms, 32 k-points, bands at 2 k-points): 18 s on 16 vCPUs (AMD EPYC).", "Together these used 9.1 vCPU-minutes."]}}